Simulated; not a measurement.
{"formula": "Sr2Pt3AgZn4", "space_group": "P-4m2", "property": "optical response and colour of a metal", "method": {"name": "r²SCAN", "program": "dft", "known_error": "In our tests on 21 metals, its reflectance near 633 nm missed the measured one by 4 percentage points in the median, but by 19 to 28 in copper, TiN and AuAl₂, and in an earlier test by 38 in VN."}, "notes": ["The spectrum is that of independent particles, without local fields or spin–orbit coupling. The free electrons' damping isn't calculated, but taken as 0.1 eV. The transitions between bands are smeared by 0.1 eV, and their lifetimes, which would smooth peaks and dips, are left out.", "A reflectance is a flat surface's at normal incidence, and the colour is that of its mirror reflection in daylight. They and ε are means over polarisations. The film is free-standing and has that mean ε, and the sunlight is AM1.5G. The sphere is far smaller than the wavelength, and a value for a range is a mean over photon energy.", "The lowest plasmon is taken as the first energy at which ε₁ rises through zero with an ε₂ under 2, or under 5 if that zero is sharp. The strongest peak of energy loss can lie far higher. Over 8 eV ε₁ often grazes zero, so the plasmon can be many eV wide, and another zero could have counted. Its energy hasn't been tested against measurement."], "structure": {"cell": {"a": 4.351, "c": 10.504}, "sites": [["Sr", "2g", 0, 0.5, 0.2536], ["Pt", "1a", 0, 0, 0], ["Pt", "2g", 0, 0.5, 0.6293], ["Ag", "1b", 0.5, 0.5, 0], ["Zn", "1c", 0.5, 0.5, 0.5], ["Zn", "1d", 0, 0, 0.5], ["Zn", "2g", 0, 0.5, 0.8679]], "relaxed_in": "r²SCAN", "starting_structure": "a calculated one from the Alexandria database"}, "values": {"unscreened_plasma_energy_of_free_electrons_eV": 4.24, "least_unscreened_plasma_energy_over_polarisations_eV": 3.38, "polarisation_of_plasmon_and_onset": "across c", "lowest_plasmon_eV": 10.56, "interband_onset_eV": null, "reflectance_percent": {"450 nm": 51, "550 nm": 64, "633 nm": 65, "650 nm": 64}, "permittivity_at_633_nm": {"ε1": -10, "ε2": 17}, "interband_ε2": {"0.5 eV": 66, "0.75 eV": 43, "1 eV": 38, "1.25 eV": 30, "1.5 eV": 24, "2 eV": 16, "3 eV": 9.0, "5 eV": 3.8}, "plasmonic_quality_−ε1/ε2_at_633_nm": 0.61, "colour_CIELAB": {"L*": 83, "a*": -1, "b*": 10, "C*": 10}, "sunlight_absorbed_by_an_opaque_piece_percent": 35, "daylight_through_a_10_nm_film_percent": 32, "width_of_hyperbolic_range_eV": 0.0, "absorption_of_a_small_sphere_in_water_um2_per_um3": {"400 to 700 nm": 23, "700 to 1350 nm": 5.1}, "mean_interband_ε2_from_800_to_2500_nm": 38}, "ground_state": {"method": "r²SCAN", "program": "dft", "energy_above_hull_meV_per_atom": 8, "magnetic_order": "none"}, "notes_on_the_results": {"notes": ["The free electrons' plasma energy is 4.24 eV (4.6 across c and 3.4 along c). The plasmon is given for light polarised across c, where the crystal conducts best. That polarisation's ε₁ first rises through zero at 6.20 eV, but with an ε₂ of 2.3 that is too damped to count as a plasmon. With such a loss a zero counts only if its width is under a fifth of its energy, and this one's width is 2.34 eV. The lowest zero that is sharp, or has little loss, is the plasmon at 10.56 eV.", "For light polarised across c, the ε₂ of the transitions between bands is already over 1 at 0.3 eV, the lowest energy that is looked at, so no onset is given. A clear window, in which it stays under 1 just above the plasmon, is looked for only where the plasmon lies under 5 eV.", "At 633 nm, by axis, ε is −6.8 + 17i across c and −17 + 15i along c. Depending on the polarisation, it reflects 60% across c and 74% along c, a contrast of 14 points.", "The absorption of a small sphere of it in water has no strong, clear peak between 0.5 and 5 eV, but rises to 124 μm² per μm³ by 5 eV. The sphere's plasmon needs ε₁ near −3.5 and a small ε₂.", "From 0.55 eV to 0.99 eV, ε₁ is negative for one polarisation and positive for another, and that is the widest of several such stretches. But to count as hyperbolic it has to be larger in size than ε₂ in both, and no such range is 0.05 eV wide. Within that stretch it comes nearest at 0.72 eV, where ε is −54 + 45i across c and 18 + 58i along c."]}, "run_times": {"this_property": ["r²SCAN single point with independent-particle optics (10 atoms, 294 k-points, 147-point k-mesh for the optics, 156 bands, k·p interpolation between the k-points): 1.9 min on 4 vCPUs (AMD EPYC)."]}}